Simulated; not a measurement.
{"formula": "Bi2(SeO3)3", "space_group": "P2_1/c", "property": "band gap under pressure", "method": {"name": "r²SCAN, from cells of slightly less and more volume with the shape and atoms relaxed, at 0 K", "program": "dft", "known_error": "In our tests of r²SCAN on nine mostly stiff crystals without moments, the gap's dE/d ln V was on average 1.0 eV from the measured one and its dE/dP 7 meV per GPa, though a soft crystal's error per GPa can be many times that."}, "notes": ["The slopes leave out spin–orbit coupling, which can change them.", "The remaining notes are on the crystal's structure and ground state.", "With spin–orbit coupling a gap in r²SCAN is usually too narrow, so it needn't be nearer the real one than the gap without."], "caution": "Some of these results are doubtful; see the notes after them.", "structure": {"cell": {"a": 13.543, "b": 4.735, "c": 15.402, "beta": 117.67}, "sites": [["Bi", "4e", 0.1534, 0.1377, 0.3439], ["Bi", "4e", 0.3313, 0.1332, 0.6887], ["Se", "4e", 0.0682, 0.7165, 0.1234], ["Se", "4e", 0.3293, 0.6224, 0.5185], ["Se", "4e", 0.4286, 0.5934, 0.8673], ["O", "4e", 0.0452, 0.6505, 0.7181], ["O", "4e", 0.057, 0.0506, 0.4326], ["O", "4e", 0.1567, 0.0551, 0.6827], ["O", "4e", 0.2131, 0.7039, 0.4109], ["O", "4e", 0.288, 0.6789, 0.6061], ["O", "4e", 0.2976, 0.0359, 0.293], ["O", "4e", 0.3179, 0.2377, 0.0102], ["O", "4e", 0.4127, 0.5573, 0.3395], ["O", "4e", 0.4892, 0.0337, 0.3003]], "relaxed_in": "r²SCAN", "starting_structure": "a measured one from the Crystallography Open Database"}, "values": {"gap_slope_with_pressure_meV_per_GPa": 17.6, "gap_slope_with_log_volume_eV": -0.49, "least_direct_gap_slope_with_log_volume_eV": 1.15, "hydrostatic_bulk_modulus_GPa": 27.9}, "ground_state": {"method": "r²SCAN", "program": "dft", "energy_above_hull_meV_per_atom": 0, "band_gap_eV": 3.98, "band_gap_with_spin_orbit_eV": 3.26, "magnetic_order": "none"}, "notes_on_the_results": {"notes": ["With 2% less and more volume (steps of 0.02 in ln V), and the shape and atoms relaxed, the pressure changes by +0.61 and −0.51 GPa, which is a bulk modulus of 27.9 GPa. Each 1% of volume changes a by 0.21%, b by 0.41% and c by 0.28%, and the angles too.", "The r²SCAN gap changes by +11 meV when squeezed and by −9 meV when stretched, so dE/d ln V is −0.49 eV and dE/dP is 17.6 meV per GPa.", "The least direct gap changes by −22 meV when squeezed and by +24 meV when stretched, so its dE/d ln V is 1.15 eV and its dE/dP is −41.1 meV per GPa.", "A slope of under 1 eV in the volume is within the method's error, so even its sign is unsure.", "The remaining notes are on the crystal's structure and ground state.", "The ground state's band edges weren't searched for again with spin–orbit coupling, so its gap with that may be too wide.", "Without spin–orbit coupling, a wide gap in r²SCAN of an oxide of Bi is typically within about 10% of the measured edge of absorption."]}, "run_times": {"this_property": ["r²SCAN relaxation in a fixed cell, 9 runs (56 atoms, 48 k-points): from 55 s (3 steps) to 2.7 min (8 steps) on 16 vCPUs (AMD EPYC), summing to 17 min.", "r²SCAN single point with band energies, 3 runs (56 atoms, 15 k-points): from 24 s (bands at 21 k-points) to 35 s (bands at 28 k-points) on 16 vCPUs (AMD EPYC), summing to 91 s.", "Together these used 4.8 vCPU-hours."]}}